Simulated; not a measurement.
{"property": "binding energies and charge levels of a defect pair", "host": "monoclinic ZrO₂", "formula": "ZrO2", "space_group": "P2_1/c", "defect": "C on a site of O next to Ge on a site of Zr", "symbol": "C_O–Ge_Zr", "method": "The defects' values and the gaps are calculated by DFT, and not measured. The main ones are the hybrid HSE06's, with PBE0's and r²SCAN's beside them where those were obtained. The program is the DFT code, a plane-wave PAW code, at 420 eV, with one mean-value k-point in each supercell. In every functional the cell is held at r²SCAN's lattice, and the host's sites and the distances between them are r²SCAN's. At each charge r²SCAN relaxed many starts in the small cell (sites, bonds made or broken, spins and random moves), and the best of those in the main cell. HSE06 then relaxed the best few at the charges that might be stable, with further starts where a carrier might settle on one atom. PBE0, whose gap is wider, relaxed HSE06's lowest states again. Charged cells have Kumagai and Oba's correction (Phys. Rev. B 89, 195205), by our own code, with the static permittivity. Band edges are the perfect crystal's in the same functional, a hybrid's from a coarse mesh plus r²SCAN's change to a fine one, and they aren't shifted to the measured gap. As a check of the size, r²SCAN's lowest structures were relaxed again in the large cell. There is no spin–orbit coupling, dispersion term or vibrational energy. Each run's spin is collinear and fixed. Open shells with no net spin were tried only on dangling bonds in a covalent crystal, or where some moments had turned over by themselves. Holes on separate anions were mostly tried only with parallel spins, so their net spin is undecided.", "known_error": "Against 60 measured levels of pairs, most of them in Si and none a deep one in an oxide, this method's HSE06 missed by 0.09 eV on average and by at most 0.42, so close levels or spins may be in the wrong order, and 14 of the 60 came out metastable or at or beyond a band's edge. Against 18 measured binding energies HSE06 missed by 0.21 eV on average and by at most 0.74, nearly always binding too strongly. Other functionals' values weren't checked against measurements. Levels in wide-gap oxides and nitrides are probably less sure, since they move with the share of exact exchange. The large cell moved about 95% of r²SCAN's levels and bindings by 0.09 eV or less, though it tends to move a layered host's further. Searching 61 defects again, with three times the random moves, found a lower state in HSE06 for 5 of them, by 0.2 to 0.5 eV, and at 7 of 183 stable charges.", "definitions": "The two parts are nearest neighbours of their kinds of site, and an interstitial lies beside its partner or on an atom beside it. A binding energy is the separate parts' energy less the pair's, so it's positive where they attract. At a fixed charge the parts share it in the cheapest way that their counted states allow, which may leave a hole (h⁺) or an electron (e⁻) to the crystal. At a given Fermi level each has its own stable charge, and electrons come and go at that level. A neutral defect is the lowest of its neutral state and its charged ones with their carriers given to the crystal, at the band's edge or self-trapped. Each charge has the lowest sites, shape and spin that were found for it, so a level may join states on unlike sites. Levels are thermodynamic. Stable charges, structures and unlabelled values are HSE06's. A level at or just beyond an edge is of a localised state, and may lie inside the real gap, above all where HSE06's is too narrow. Another functional's values are for the same charges, from its own valence band, and may lie outside its own gap. They're left out where no such state was obtained in it, or its lowest isn't counted. A state isn't counted if a carrier has over 30% of its weight spread on the far half of the atoms, so shallow, hydrogen-like levels are missing, and such a donor or acceptor shows as charged across the gap. Nor is one in which the host breaks down at an extreme charge, by joining its anions with more holes than the parts bring or by further atoms leaving their sites, though most that have a milder charge's shape do count, as do most pairs with v_O at +2. Such states weren't searched in full. A state's energy is its cell's less the perfect cell's, with its electrons exchanged at the valence band's top and no reservoir for its atoms. Its nearest atoms are in Å from its middle. An atom's moment is the spin in its share of the cell, which can be a neighbour's dangling bond's. A small v is a vacancy.", "notes_with_values_in_HSE06_unless_they_name_another_method": ["Some of these results are doubtful; see the notes after them."], "band_gap_eV": {"HSE06": 5.21, "PBE0": 5.97, "r2SCAN": 4.16}, "binding_energies": {"at_fixed_charge": [{"reaction": "C_O(+6) + Ge_Zr(0) → C_O–Ge_Zr(+6)", "binding_eV": {"HSE06": 1.0, "PBE0": 1.03, "r2SCAN": 0.86, "r2SCAN_in_the_large_cell": 0.75}}, {"reaction": "C_O(+4) + Ge_Zr(0) → C_O–Ge_Zr(+4)", "binding_eV": {"HSE06": 2.4, "PBE0": 2.4, "r2SCAN": 2.18, "r2SCAN_in_the_large_cell": 2.26}}, {"reaction": "C_O(+2) + Ge_Zr(0) → C_O–Ge_Zr(+2)", "binding_eV": {"HSE06": 3.02, "PBE0": 3.03, "r2SCAN": 2.72, "r2SCAN_in_the_large_cell": 2.7}}, {"reaction": "C_O(-2) + Ge_Zr(0) → C_O–Ge_Zr(-2)", "binding_eV": {"HSE06": 1.43, "PBE0": 1.45, "r2SCAN": 1.37, "r2SCAN_in_the_large_cell": 1.39}}, {"reaction": "C_O(-2) + Ge_Zr(-2) → C_O–Ge_Zr(-4)", "binding_eV": {"HSE06": -0.82, "PBE0": -0.83, "r2SCAN": -0.78, "r2SCAN_in_the_large_cell": -0.79}}], "by_fermi_level_in_HSE06": [{"fermi_level": "the host's own trapped hole's", "reaction": "C_O(+6) + Ge_Zr(+1) + e⁻ → C_O–Ge_Zr(+6)", "binding_eV": {"HSE06": 0.6}}, {"fermi_level": "mid-gap", "reaction": "C_O(+3) + Ge_Zr(0) + e⁻ → C_O–Ge_Zr(+2)", "binding_eV": {"HSE06": 2.59}}, {"fermi_level": "the conduction band's bottom", "reaction": "C_O(-2) + Ge_Zr(-2) → C_O–Ge_Zr(-4)", "binding_eV": {"HSE06": -0.82}}], "between_neutral_defects_in_HSE06": {"binding_eV": {"HSE06": 2.01}, "with_their_carriers_in_the_crystal": []}, "further_apart_in_r2SCAN": {"charge": -2, "about": "Some pairings beyond nearest neighbours, on the nearest pair's kinds of site, each relaxed once at its spin, with no search. A negative energy means that it's bound more strongly.", "pairings": [{"sites_apart_Å": 3.88, "energy_above_the_nearest_pair_eV": {"r2SCAN": 1.28}}, {"sites_apart_Å": 4.05, "energy_above_the_nearest_pair_eV": {"r2SCAN": 1.56}}, {"sites_apart_Å": 4.27, "energy_above_the_nearest_pair_eV": {"r2SCAN": 1.2}}, {"sites_apart_Å": 4.4, "energy_above_the_nearest_pair_eV": {"r2SCAN": 1.32}}, {"sites_apart_Å": 4.47, "energy_above_the_nearest_pair_eV": {"r2SCAN": 1.59}}, {"sites_apart_Å": 4.52, "energy_above_the_nearest_pair_eV": {"r2SCAN": 1.22}}, {"sites_apart_Å": 4.63, "energy_above_the_nearest_pair_eV": {"r2SCAN": 1.19}}, {"sites_apart_Å": 4.94, "energy_above_the_nearest_pair_eV": {"r2SCAN": 1.32}}]}}, "stable_charges_in_HSE06": [6, 4, 2, -2, -4], "charge_transition_levels": [{"transition": "(+6/+4)", "above_valence_band_eV": {"HSE06": 1.77, "PBE0": 2.15, "r2SCAN": 0.94, "r2SCAN_in_the_large_cell": 0.87}, "below_conduction_band_in_HSE06_eV": 3.43}, {"transition": "(+4/+2)", "above_valence_band_eV": {"HSE06": 2.5, "PBE0": 2.88, "r2SCAN": 1.76, "r2SCAN_in_the_large_cell": 1.78}, "below_conduction_band_in_HSE06_eV": 2.7}, {"transition": "(+2/-2)", "above_valence_band_eV": {"HSE06": 3.32, "PBE0": 3.71, "r2SCAN": 2.53, "r2SCAN_in_the_large_cell": 2.53}, "below_conduction_band_in_HSE06_eV": 1.88}, {"transition": "(-2/-4)", "above_valence_band_eV": {"HSE06": 4.83, "PBE0": 5.23, "r2SCAN": 4.11, "r2SCAN_in_the_large_cell": 4.14}, "below_conduction_band_in_HSE06_eV": 0.37}], "levels_of_metastable_charges_between": [{"transition": "(+6/+5)", "above_valence_band_eV": {"HSE06": 2.99, "r2SCAN": 2.1}, "below_conduction_band_in_HSE06_eV": 2.22}, {"transition": "(+5/+4)", "above_valence_band_eV": {"HSE06": 0.56, "r2SCAN": -0.21}, "below_conduction_band_in_HSE06_eV": 4.65}, {"transition": "(+4/+3)", "above_valence_band_eV": {"HSE06": 2.77, "r2SCAN": 1.94}, "below_conduction_band_in_HSE06_eV": 2.44}, {"transition": "(+3/+2)", "above_valence_band_eV": {"HSE06": 2.24, "r2SCAN": 1.58}, "below_conduction_band_in_HSE06_eV": 2.97}, {"transition": "(+2/+1)", "above_valence_band_eV": {"HSE06": 3.66, "r2SCAN": 2.73}, "below_conduction_band_in_HSE06_eV": 1.54}, {"transition": "(+1/0)", "above_valence_band_eV": {"HSE06": 3.24, "r2SCAN": 2.51}, "below_conduction_band_in_HSE06_eV": 1.97}, {"transition": "(0/-1)", "above_valence_band_eV": {"HSE06": 3.37, "r2SCAN": 2.51}, "below_conduction_band_in_HSE06_eV": 1.84}, {"transition": "(-1/-2)", "above_valence_band_eV": {"HSE06": 3.02, "r2SCAN": 2.36}, "below_conduction_band_in_HSE06_eV": 2.19}, {"transition": "(-2/-3)", "above_valence_band_eV": {"HSE06": 5.04, "r2SCAN": 4.23}, "below_conduction_band_in_HSE06_eV": 0.17}, {"transition": "(-3/-4)", "above_valence_band_eV": {"HSE06": 4.63, "r2SCAN": 3.99}, "below_conduction_band_in_HSE06_eV": 0.58}], "parts_alone": {"C_O": {"stable_charges_in_HSE06": [6, 4, 3, -2], "charge_transition_levels": [{"transition": "(+6/+4)", "above_valence_band_eV": {"HSE06": 2.47, "PBE0": 2.84, "r2SCAN": 1.6, "r2SCAN_in_the_large_cell": 1.63}, "below_conduction_band_in_HSE06_eV": 2.73}, {"transition": "(+4/+3)", "above_valence_band_eV": {"HSE06": 2.59, "PBE0": 2.96, "r2SCAN": 1.79, "r2SCAN_in_the_large_cell": 1.76}, "below_conduction_band_in_HSE06_eV": 2.61}, {"transition": "(+3/-2)", "above_valence_band_eV": {"HSE06": 2.95, "PBE0": 3.34, "r2SCAN": 2.2, "r2SCAN_in_the_large_cell": 2.21}, "below_conduction_band_in_HSE06_eV": 2.26}], "levels_of_metastable_charges_between": [{"transition": "(+6/+5)", "above_valence_band_eV": {"HSE06": 3.04, "PBE0": 3.4, "r2SCAN": 2.19, "r2SCAN_in_the_large_cell": 2.17}, "below_conduction_band_in_HSE06_eV": 2.17}, {"transition": "(+5/+4)", "above_valence_band_eV": {"HSE06": 1.91, "PBE0": 2.28, "r2SCAN": 1.02, "r2SCAN_in_the_large_cell": 1.08}, "below_conduction_band_in_HSE06_eV": 3.3}, {"transition": "(+3/+2)", "above_valence_band_eV": {"HSE06": 3.04, "PBE0": 3.44, "r2SCAN": 2.27, "r2SCAN_in_the_large_cell": 2.24}, "below_conduction_band_in_HSE06_eV": 2.17}, {"transition": "(+2/+1)", "above_valence_band_eV": {"HSE06": 2.88, "PBE0": 3.27, "r2SCAN": 2.08, "r2SCAN_in_the_large_cell": 2.09}, "below_conduction_band_in_HSE06_eV": 2.32}, {"transition": "(+1/0)", "above_valence_band_eV": {"HSE06": 3.0, "PBE0": 3.4, "r2SCAN": 2.45, "r2SCAN_in_the_large_cell": 2.46}, "below_conduction_band_in_HSE06_eV": 2.2}, {"transition": "(0/-1)", "above_valence_band_eV": {"HSE06": 3.06, "PBE0": 3.43, "r2SCAN": 2.12, "r2SCAN_in_the_large_cell": 2.12}, "below_conduction_band_in_HSE06_eV": 2.15}, {"transition": "(-1/-2)", "above_valence_band_eV": {"HSE06": 2.76, "PBE0": 3.15, "r2SCAN": 2.1, "r2SCAN_in_the_large_cell": 2.12}, "below_conduction_band_in_HSE06_eV": 2.45}]}, "Ge_Zr": {"stable_charges_in_HSE06": [1, 0, -2], "charge_transition_levels": [{"transition": "(+1/0)", "above_valence_band_eV": {"HSE06": 0.58, "PBE0": 0.96, "r2SCAN": 0.04, "r2SCAN_in_the_large_cell": 0.03}, "below_conduction_band_in_HSE06_eV": 4.63}, {"transition": "(0/-2)", "above_valence_band_eV": {"HSE06": 3.71, "PBE0": 4.09, "r2SCAN": 3.04, "r2SCAN_in_the_large_cell": 3.05}, "below_conduction_band_in_HSE06_eV": 1.5}], "levels_of_metastable_charges_between": [{"transition": "(0/-1)", "above_valence_band_eV": {"HSE06": 3.96, "PBE0": 4.35, "r2SCAN": 3.24, "r2SCAN_in_the_large_cell": 3.25}, "below_conduction_band_in_HSE06_eV": 1.25}, {"transition": "(-1/-2)", "above_valence_band_eV": {"HSE06": 3.46, "PBE0": 3.84, "r2SCAN": 2.84, "r2SCAN_in_the_large_cell": 2.84}, "below_conduction_band_in_HSE06_eV": 1.75}]}}, "states": [{"method": "HSE06", "charge": 6, "stable_for_fermi_levels_eV": [0.0, 1.77], "net_spin_μB": 0, "structure": "One O lies between the sites, with 1 C at 1.28 Å, 1 Ge at 1.92 Å, 4 O at 2.19 to 2.79 Å and 1 Zr at 2.50 Å. One C lies between the sites, with 3 O at 1.24 to 1.28 Å and 2 Zr at 2.62 to 2.79 Å. One Ge lies 0.81 Å from a 7-fold site of Zr, with 5 O at 1.79 to 1.92 Å. A 3-fold site of O is empty, 1.69 Å from the O, 1.97 Å from the C and 2.66 Å from the Ge. A 3-fold site of O is empty, 1.09 Å from the O, 1.87 Å from the C and 2.67 Å from the Ge. The two empty sites are 2.58 Å apart. Of the host's other atoms, these have drawn apart: Zr–O from 2.26 to 3.08 Å and O–Zr from 2.17 to 2.88 Å.", "energy_eV": {"HSE06": 202.323}, "of_which_Kumagai_Oba_correction_eV": 2.232, "nearest_atoms": ["O 0.16 0.24 -0.04", "C 0.80 -0.81 -0.38", "Ge -1.66 0.20 -0.64", "O 0.40 -1.60 -1.25", "O 1.88 -1.07 0.27", "O -1.66 1.46 -1.91", "O -2.23 -1.10 0.49", "O -2.02 1.51 0.63", "O -2.00 -0.98 -2.07", "O 2.86 1.50 0.54", "Zr 2.13 2.75 -1.11", "Zr 1.72 0.53 1.90", "Zr -1.46 -2.38 2.16", "O -0.44 -1.30 3.66", "O 1.17 1.76 -2.70", "Zr 2.18 -2.91 -1.13", "O -4.20 0.98 -0.32", "O 0.33 1.81 2.37", "O 0.38 -3.23 2.28", "O 0.30 3.62 -1.24", "O 3.11 -1.14 -2.15", "Zr -3.23 2.70 -1.00", "O 2.32 -1.06 3.01"], "next_state_found": {"method": "HSE06", "higher_by_eV": {"HSE06": 0.09}, "net_spin_μB": 0, "structure": "One C lies between the sites, with 3 O at 1.26 to 1.28 Å and 2 Zr at 2.60 to 2.86 Å. One Ge lies 0.60 Å from a 7-fold site of Zr, with 5 O at 1.78 to 1.97 Å. A 3-fold site of O is empty, 2.82 Å from the C and 2.31 Å from the Ge. Those two atoms are 2.61 Å apart. Of the host's other atoms, these have drawn apart: Zr–O from 2.05 to 2.90 Å, O–Zr from 2.16 to 2.89 Å and Zr–O from 2.15 to 2.87 Å."}}, {"method": "HSE06", "charge": 5, "stable_for_fermi_levels_eV": null, "net_spin_μB": 1, "structure": "One C lies between the sites, with 3 O at 1.31 to 1.38 Å and 2 Zr at 2.61 to 2.80 Å. One Ge lies 0.65 Å from a 7-fold site of Zr, with 5 O at 1.81 to 1.91 Å. A 3-fold site of O is empty, 2.40 Å from the C and 2.54 Å from the Ge. Those two atoms are 2.68 Å apart. Of the host's other atoms, these have drawn apart: Zr–O from 2.26 to 3.08 Å and Zr–O from 2.05 to 3.23 Å. Its largest moments, in μB, are 0.60 on C and 0.10 on O.", "energy_eV": {"HSE06": 205.313}, "of_which_Kumagai_Oba_correction_eV": 1.483}, {"method": "HSE06", "charge": 4, "stable_for_fermi_levels_eV": [1.77, 2.5], "net_spin_μB": 0, "structure": "One C lies between the sites, with 2 O at 1.25 to 1.27 Å, 1 Ge at 1.90 Å and 1 Zr at 2.61 Å. One Ge lies 0.84 Å from a 7-fold site of Zr, with 4 O at 1.80 to 1.94 Å and 1 C at 1.90 Å. A 3-fold site of O is empty, 1.99 Å from the C and 2.65 Å from the Ge. Those two atoms are 1.90 Å apart.", "energy_eV": {"HSE06": 205.871}, "of_which_Kumagai_Oba_correction_eV": 0.972, "nearest_atoms": ["C -0.50 0.44 -0.67", "Ge 1.25 0.60 0.05", "O -1.42 1.24 -0.40", "O -0.60 -0.32 -1.69", "O 1.27 1.92 1.28", "O 2.05 -0.61 -1.05", "O 1.47 -0.58 1.48", "O 1.58 1.97 -1.29", "Zr 0.06 -1.78 2.66", "Zr -2.71 -2.23 0.29", "O -1.68 -2.70 2.08", "Zr -2.33 0.96 -2.45", "O -1.27 -3.47 -0.45", "O -1.16 -0.21 3.17", "O 3.83 1.55 -0.36", "O 1.08 -3.23 1.33", "O -3.21 -0.68 -1.09", "O -0.89 2.30 -2.97", "O -3.57 -0.61 1.53"], "next_state_found": {"method": "HSE06", "higher_by_eV": {"HSE06": 0.35}, "net_spin_μB": 0, "structure": "One O lies between the sites, with 1 C at 1.38 Å, 2 Zr at 2.16 to 2.78 Å and 4 O at 2.23 to 2.79 Å. One Ge lies 0.66 Å from a 7-fold site of Zr, with 4 O at 1.77 to 2.10 Å and 1 C at 1.94 Å. One C lies between the sites, with 3 O at 1.38 to 1.42 Å, 1 Ge at 1.94 Å and 2 Zr at 2.72 to 2.73 Å. A 3-fold site of O is empty, 1.54 Å from the O, 4.33 Å from the Ge and 2.70 Å from the C. A 3-fold site of O is empty, 1.54 Å from the O, 2.44 Å from the Ge and 1.98 Å from the C. The two empty sites are 2.80 Å apart."}}, {"method": "HSE06", "charge": 3, "stable_for_fermi_levels_eV": null, "net_spin_μB": 1, "structure": "One C lies between the sites, with 2 O at 1.33 to 1.36 Å, 1 Ge at 1.89 Å and 1 Zr at 2.63 Å. One Ge lies 0.70 Å from a 7-fold site of Zr, with 4 O at 1.81 to 1.97 Å and 1 C at 1.89 Å. A 3-fold site of O is empty, 1.64 Å from the C and 2.53 Å from the Ge. Those two atoms are 1.89 Å apart. Its largest moments, in μB, are 0.50 on C, 0.13 on O and 0.12 on O.", "energy_eV": {"HSE06": 208.641}, "of_which_Kumagai_Oba_correction_eV": 0.47}, {"method": "HSE06", "charge": 2, "stable_for_fermi_levels_eV": [2.5, 3.32], "net_spin_μB": 0, "structure": "One C lies between the sites, with 2 O at 1.26 to 1.28 Å and 1 Ge at 1.95 Å. One Ge lies between the sites, with 3 O at 1.88 to 2.29 Å and 1 C at 1.95 Å. A 7-fold site of Zr is empty, 1.05 Å from the C and 1.03 Å from the Ge. A 3-fold site of O is empty, 2.60 Å from the C and 1.31 Å from the Ge. The two empty sites are 2.05 Å apart. Those two atoms are 1.95 Å apart.", "energy_eV": {"HSE06": 210.879}, "of_which_Kumagai_Oba_correction_eV": 0.155, "nearest_atoms": ["C 0.07 1.32 0.06", "Ge 0.20 -0.59 -0.29", "O -0.98 1.77 -0.47", "O 0.76 1.97 0.92", "O 1.85 -0.84 -1.15", "O -0.44 -0.45 -2.07", "Zr -2.52 -2.28 0.14", "Zr 0.09 -1.82 2.47", "O 1.60 -0.72 1.52", "O 1.71 2.10 -1.57", "O -1.64 -2.84 1.96", "O -1.14 -0.28 3.04", "O -1.23 -3.66 -0.60", "O -1.72 2.36 2.07", "O -3.08 -0.71 -1.19", "O -3.53 -0.66 1.39", "O 1.15 -3.37 1.17"], "next_state_found": {"method": "HSE06", "higher_by_eV": {"HSE06": 0.09}, "net_spin_μB": 0, "structure": "One C lies between the sites, with 3 O at 1.40 to 1.43 Å, 1 Ge at 1.97 Å and 2 Zr at 2.76 to 2.81 Å. One Ge lies 0.89 Å from a 7-fold site of Zr, with 2 O at 1.87 to 1.94 Å and 1 C at 1.97 Å. A 3-fold site of O is empty, 2.78 Å from the C and 1.68 Å from the Ge. Those two atoms are 1.97 Å apart."}}, {"method": "HSE06", "charge": 1, "stable_for_fermi_levels_eV": null, "net_spin_μB": 1, "structure": "One Ge lies 0.51 Å from a 7-fold site of Zr, with 3 O at 1.78 to 1.81 Å and 1 C at 1.90 Å. One C lies between the sites, with 1 O at 1.40 Å, 1 Ge at 1.90 Å and 2 Zr at 2.33 to 2.73 Å. A 4-fold site of O is empty, 2.51 Å from the Ge and 1.18 Å from the C. Those two atoms are 1.90 Å apart. Its largest moments, in μB, are 0.71 on C and 0.13 on O.", "energy_eV": {"HSE06": 214.543}, "of_which_Kumagai_Oba_correction_eV": -0.007}, {"method": "HSE06", "charge": 0, "stable_for_fermi_levels_eV": null, "net_spin_μB": 0, "structure": "One Ge lies 0.40 Å from a 7-fold site of Zr, with 4 O at 1.79 to 2.19 Å and 1 C at 1.90 Å. One C lies between the sites, with 1 O at 1.48 Å, 1 Ge at 1.90 Å and 2 Zr at 2.26 to 2.33 Å. A 3-fold site of O is empty, 2.31 Å from the Ge and 1.32 Å from the C. Those two atoms are 1.90 Å apart.", "energy_eV": {"HSE06": 217.783}, "of_which_Kumagai_Oba_correction_eV": 0}, {"method": "HSE06", "charge": -1, "stable_for_fermi_levels_eV": null, "net_spin_μB": 1, "structure": "One C lies 0.39 Å from a 4-fold site of O, with 1 Ge at 1.91 Å, 3 Zr at 2.32 to 2.50 Å and 5 O at 2.61 to 2.88 Å. One Ge lies 0.45 Å from a 7-fold site of Zr, with 3 O at 1.80 to 1.87 Å and 1 C at 1.91 Å. Those two atoms are 1.91 Å apart. Its largest moments, in μB, are 0.72 on C.", "energy_eV": {"HSE06": 221.154}, "of_which_Kumagai_Oba_correction_eV": 0.156}, {"method": "HSE06", "charge": -2, "stable_for_fermi_levels_eV": [3.32, 4.83], "net_spin_μB": 0, "structure": "One Ge lies 0.46 Å from a 7-fold site of Zr, with 3 O at 1.81 to 1.92 Å and 1 C at 1.90 Å. One C lies on a 4-fold site of O, with 1 Ge at 1.90 Å, 3 Zr at 2.23 to 2.31 Å and 4 O at 2.71 to 2.83 Å. Those two atoms are 1.90 Å apart.", "energy_eV": {"HSE06": 224.171}, "of_which_Kumagai_Oba_correction_eV": 0.464, "nearest_atoms": ["Ge 0.49 0.56 0.58", "C -0.49 -0.56 -0.58", "O 1.99 -0.38 0.96", "O 1.24 2.10 -0.08", "O 0.75 1.25 2.35", "Zr -2.10 -1.81 0.32", "Zr -1.70 0.31 -2.29", "Zr 0.47 -2.24 -1.86", "O -2.92 -1.22 -1.62", "O -1.19 -0.99 2.09", "O -1.23 2.04 -1.15", "O -1.67 1.91 1.77", "O -0.17 -0.86 -3.38", "O -1.04 -3.47 -0.93"]}, {"method": "HSE06", "charge": -3, "stable_for_fermi_levels_eV": null, "net_spin_μB": 1, "structure": "One Ge lies 0.41 Å from a 7-fold site of Zr, with 2 O at 1.86 to 1.93 Å and 1 C at 1.91 Å. One C lies on a 4-fold site of O, with 1 Ge at 1.91 Å, 3 Zr at 2.18 to 2.20 Å and 3 O at 2.66 to 2.79 Å. Those two atoms are 1.91 Å apart. Its largest moments, in μB, are 0.40 on Ge and 0.16 on C.", "energy_eV": {"HSE06": 229.209}, "of_which_Kumagai_Oba_correction_eV": 0.919}, {"method": "HSE06", "charge": -4, "stable_for_fermi_levels_eV": [4.83, 5.21], "net_spin_μB": 0, "structure": "One C lies on a 4-fold site of O, with 1 Ge at 1.99 Å, 3 Zr at 2.09 to 2.17 Å and 2 O at 2.65 to 2.70 Å. One Ge lies 0.34 Å from a 7-fold site of Zr, with 1 C at 1.99 Å and 5 O at 2.02 to 2.55 Å. Those two atoms are 1.99 Å apart.", "energy_eV": {"HSE06": 233.838}, "of_which_Kumagai_Oba_correction_eV": 1.506, "nearest_atoms": ["C -0.56 0.66 0.49", "Ge 0.56 -0.66 -0.49", "O 2.36 0.24 -0.32", "Zr 0.07 2.09 1.89", "Zr -2.08 -0.45 1.46", "Zr -1.67 1.64 -1.10", "O 1.34 -1.62 1.30", "O -0.23 0.69 -2.33", "O 1.77 -2.64 -1.48", "O -1.24 -2.21 0.46", "O -3.03 0.23 -0.37", "O -1.07 3.30 0.26", "O -1.02 0.58 3.23", "O -0.76 -2.14 -2.54"], "next_state_found": {"method": "HSE06", "higher_by_eV": {"HSE06": 0.09}, "net_spin_μB": 0, "structure": "One Ge lies on a 7-fold site of Zr, with 1 C at 1.97 Å and 3 O at 2.01 to 2.43 Å. One C lies on a 4-fold site of O, with 1 Ge at 1.97 Å, 3 Zr at 2.12 to 2.16 Å and 2 O at 2.64 to 2.73 Å. Those two atoms are 1.97 Å apart."}}, {"method": "HSE06", "charge": -6, "stable_for_fermi_levels_eV": null, "net_spin_μB": 0, "structure": "One Ge lies between the sites, with 1 C at 1.93 Å, 1 O at 1.93 Å and 2 Zr at 2.70 to 2.79 Å. One C lies 0.59 Å from a 3-fold site of O, with 1 Ge at 1.93 Å and 2 Zr at 2.06 to 2.20 Å. A 7-fold site of Zr is empty, 1.65 Å from the Ge and 2.01 Å from the C. Those two atoms are 1.93 Å apart.", "energy_eV": {"HSE06": 246.158}, "of_which_Kumagai_Oba_correction_eV": 3.111}], "search": {"charges_tried": [-6, -5, -4, -3, -2, -1, 0, 1, 2, 3, 4, 5, 6, 7, 8], "r2SCAN_relaxations_in_the_small_cell": 917, "r2SCAN_relaxations_in_the_main_cell": 114, "HSE06_relaxations": 42}, "host_crystal": {"lattice": "relaxed in r²SCAN", "primitive_cell_Å": ["5.1540 0.0000 -0.0098", "0.0000 5.2256 0.0000", "-0.8618 0.0000 5.2606"], "atoms_Å": ["Zr 0.9036 0.2201 1.5249", "Zr 3.3885 5.0055 3.7259", "Zr 3.8195 2.8328 1.0956", "Zr 0.4727 2.3927 4.1552", "O -0.1904 3.8812 2.7459", "O 4.4826 1.3444 2.5049", "O 4.0516 1.2684 5.1352", "O 0.2405 3.9572 0.1156", "O 1.6574 0.8734 3.4432", "O 2.6348 4.3522 1.8076", "O 2.2039 3.4861 4.4379", "O 2.0883 1.7394 0.8129"], "static_permittivity_in_r2SCAN_xx_yy_zz": [22.5, 21.0, 16.8], "supercells": {"small": {"atoms": 72, "nearest_image_Å": 9.6}, "main": {"atoms": 144, "nearest_image_Å": 12.5, "matrix": [[-1, -2, -1], [1, -2, 1], [-2, 1, 1]], "k_point": [0.23, -0.23, 0.208]}, "large": {"atoms": 288, "nearest_image_Å": 16}}}, "notes_on_the_results": {"notes_with_values_in_HSE06_unless_they_name_another_method": ["C_O–Ge_Zr(+6) has more of the host's atoms off their sites than at -2, so its further carriers may be held by the rearranged host as much as by the defect.", "C_O–Ge_Zr(+6) fits a point charge poorly, so its correction may be off by 0.3 eV, by a rough estimate.", "C_O–Ge_Zr(-4) has more electrons than such parts usually hold, near the conduction band, so some may be the host's own.", "C_O(+6) has a charge correction of 2.8 eV, so its energy is less sure.", "C_O(+6) fits a point charge poorly, so its correction may be off by 0.2 eV, by a rough estimate.", "C_O(+4) has more of the host's atoms off their sites than at -2, so its further carriers may be held by the rearranged host as much as by the defect.", "C_O(+2) has another spin within 0.1 eV, so its spin is undecided.", "In HSE06 the host traps a hole by itself, 0.17 eV from the band's edge, so a further one that a defect holds no more than 0.05 eV deeper isn't counted."]}, "run_times": ["search of many r²SCAN relaxations, four at a time, in the small cell, 18 runs (72 atoms): 688 to 1,587 s each on 16 vCPUs (AMD EPYC, Intel Xeon).", "r²SCAN relaxation, in the main cell, 123 runs: 39 to 327 s each on 8 vCPUs (AMD EPYC, Intel Xeon).", "HSE06 band edges, in the primitive cell (12 atoms): 15 s on 32 vCPUs (AMD EPYC).", "r²SCAN band edges, in the primitive cell, 2 runs (12 atoms): 4 to 33 s each on 32 vCPUs (AMD EPYC).", "HSE06 relaxation, in the main cell, 43 runs: 6 to 22 s each on one H100.", "r²SCAN relaxation, in the large cell, 6 runs: 4 to 8 s each on one H100.", "PBE0 relaxation, in the main cell, 6 runs: 6 to 7 s each on one H100.", "PBE0 band edges, in the primitive cell (12 atoms): 13 s on 32 vCPUs (AMD EPYC)."]}